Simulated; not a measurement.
{"formula": "MgHf2Ga9", "space_group": "P4/mmm", "property": "orbital make-up of the electronic states", "method": {"name": "r²SCAN, with Löwdin's projections of the states", "program": "our DFT code", "known_error": "In our tests on 61 crystals, our DFT code and VASP agreed within 0.05 eV on a centre and 1 point on a share nine times in ten, but another choice of orbitals often changes a share by 10 to 60% of itself, and typically moves a centre by 0.1 eV, or by 0.3 for an early metal's d and 0.7 for a metal's p."}, "notes": ["Our DFT code projects the states on free atoms' orbitals, made orthogonal by Löwdin's method, and our own script averages over energy, so counts and shares are approximate.", "A shell's centre is the mean energy of the middle 80% of its filled states, over all its element's atoms, and its marks are the means around their 10% and 90% points. Its count includes its share of the bonds, so a formally empty shell has one too.", "Energies are from the Fermi level, and states are counted down to −17 eV. A shell may have gaps between its marks, so its centre is a mean and needn't be a level. Weight in a distant band can pull a mark far out, and the centre too.", "Densities of states are of both spins, and are converged to about 5%, except beside narrow peaks and in dips. Those at the Fermi level are averaged over about 0.1 eV, so beside a steep edge they take in its tail.", "The rest of the states lies in shells that aren't named, such as most elements' outer s, or in no orbital, as between the atoms. Most metals' empty p shells aren't projected on, so their neighbours' counts and shares take in part of that weight.", "These states are calculated without spin–orbit coupling, which would split Hf 5d."], "structure": {"cell": {"a": 4.056, "c": 12.419}, "sites": [["Mg", "1a", 0, 0, 0], ["Hf", "2g", 0, 0, 0.339], ["Ga", "1c", 0.5, 0.5, 0], ["Ga", "2e", 0, 0.5, 0.5], ["Ga", "2h", 0.5, 0.5, 0.3334], ["Ga", "4i", 0, 0.5, 0.1667]], "relaxed_in": "r²SCAN", "starting_structure": "a calculated one from the Alexandria database"}, "values": {"filled_shells": {"Hf 5d": {"electrons_per_atom": 3.3, "centre_eV": -3.04, "lower_mark_eV": -7.1, "upper_mark_eV": -0.6}, "Ga 4s": {"electrons_per_atom": 1.1, "centre_eV": -6.39, "lower_mark_eV": -10.4, "upper_mark_eV": -1.4}, "Ga 4p": {"electrons_per_atom": 2.1, "centre_eV": -4.21, "lower_mark_eV": -9.1, "upper_mark_eV": -1.0}}, "states_at_the_fermi_level_per_eV_per_atom": 0.39, "mean_states_per_eV_per_atom_in_ranges_from_the_fermi_level": {"−1.5 to 0 eV": 0.31, "−0.3 to 0 eV": 0.39, "0 to 0.3 eV": 0.34, "0 to 1.5 eV": 0.42}, "shares_at_the_fermi_level_percent": {"Ga 4p": 46, "Hf 5d": 26, "Ga 4s": 22, "the rest": 6}, "states_at_the_fermi_level_per_eV_per_atom_of_its_element": {"Hf 5d": 0.61, "Ga 4s": 0.11, "Ga 4p": 0.24}}, "ground_state": {"method": "r²SCAN", "program": "our DFT code", "energy_above_hull_meV_per_atom": 73, "magnetic_order": "none"}, "notes_on_the_results": {"notes": ["Within 1.5 eV of the Fermi level the density of states, per eV and atom and averaged over about 0.1 eV, is highest (0.51) at +1.45 eV. Within 1.5 eV of the Fermi level it is lowest (0.22) at −1.25 eV."]}, "run_times": {"this_property": ["Our DFT code, r²SCAN single point with density of states (12 atoms, 243 k-points, 1,536-point k-mesh for the density of states): 21 s on 16 vCPUs (AMD EPYC)."]}}